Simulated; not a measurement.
{"material": "A free film of cubic (fluorite, Fm-3m) CeO2 with (100) faces, 6 layers of cations thick, at its crystal's own lattice, bare", "series": ["A free film of CeO2, about 1.5 nm thick, at its crystal's own lattice, bare. What changes is the phase and its face.", "A free film of cubic (fluorite, Fm-3m) CeO2 with (100) faces, at its crystal's own lattice, bare. What changes is the thickness.", "A free film of cubic (fluorite, Fm-3m) CeO2 with (100) faces, 6 layers of cations thick, bare. What changes is the strain.", "A free film of cubic (fluorite, Fm-3m) CeO2 with (100) faces, 6 layers of cations thick, at its crystal's own lattice, with both faces ended alike. What changes is the ending."], "method": "Plane-wave PAW DFT in VASP 6.6.1, with static nuclei and a 600 eV cutoff, on a neutral periodic film of Ce12O24 with 14 Å of vacuum and a dipole correction. It was cut from the crystal's r²SCAN+rVV10 structure (indexed on a cell of 5.427, 5.427 and 5.427 Å at 90.0°, 90.0° and 90.0°), with a face of 5.427 × 5.427 Å at 90.0°. Energies are on a 2×2 k-mesh that is shifted off Γ. Levels are on a 2×2 one with Γ, which can miss a band's edge, and so are HSE06's energies, as differences from r²SCAN+rVV10's. One-shot HSE06 is HSE06's energy and levels on r²SCAN+rVV10's orbitals, without self-consistency. There is no vibrational energy, substrate or electrode. The learned potential PET-MAD, with an electrostatic term of ours, relaxed 156 arrangements of a face on 1 cut between the layers of cations, with the inside held, and then 33 whole films. It also relaxed 3 starts made from the forms that like films take at another thickness or strain, in a smaller cell or in a like compound. With steps from PET-MAD, r²SCAN+rVV10 relaxed 3 structures, and this is the lowest that keeps the phase. The others ended +0.07 and +0.14 eV from it. No larger cell was searched, and no other phase unless this film or a like one fell into it. Every atom was free, with no symmetry. The other functionals' values are single points on that structure and on its crystal's. By our own marks, a film keeps its phase if at most a twentieth of its middle layers' bonds break, as few are new, and as vectors they lie within 0.35 Å of the crystal's on average. A bond that moves by over 1.2 Å counts as broken.", "known_errors": ["r²SCAN+rVV10's bare surface energies, as means over Wulff shapes, against 17 measured on oxides, nearly all by calorimetry on powders: 28% off on average (our mark is 25%), and 7 are too large in size; the changes between them are 79% off (mark 50%), and 37 of 49 go the right way. This missed our marks. The measurements disagree too: monoclinic ZrO2 has 3.45 J/m² by its heat of solution (Radha et al., 2009), and 1.93 by that of adsorbing water (Drazin and Castro, 2015).", "r²SCAN+rVV10's shifts of the outer atoms, against 18 from diffraction on TiO2, Al2O3, MgO and ZnO: 64% off on average (our mark is 40%), and 12 are too large in size; 16 of 18 have the right sign. This missed our marks.", "The crystals' ionisation energies in HSE06, one-shot or self-consistent, against 9 from photoemission on oxides and GaN: 7% off on average (our mark is 10%), and 3 are too large in size; the changes between them are 71% off (mark 50%), and 24 of 27 go the right way. This missed our marks.", "A search with twice the effort, from another seed, found a lower form, by over 0.02 J/m², in 0 of 40 bare films that keep their phase. The largest gain was 0.00 J/m², or 0% of their mean surface energy.", "The records give the forms so found, but a film with no such start may have missed as much.", "In PBEsol, Quantum ESPRESSO's energies for each area differ from VASP's by 1.1% on average, in 82 of our bare films.", "On average over the 20 of our bare CeO2 films that had both, one-shot HSE06 differs from self-consistent HSE06 by 1.1% in the energy for each area, -0.05 eV (-0.7%) in the ionisation energy and +1.02 eV (+32.1%) in the gap."], "thickness_at_the_crystal's_density_nm": 1.63, "r²SCAN+rVV10_phase": "Of the 48 bonds that its middle has as cut, it has broken 0, and it has made 0 new. As vectors they lie 0.10 Å from the crystal's. The coordination there is 7.8. So it keeps its phase.", "energies": {"about": "The film's energy over that of its crystal, for the area of its two faces, so it's their mean.", "surface_energy_J_per_m2": {"r²SCAN+rVV10": 1.919, "r²SCAN": 1.673, "PBEsol": 1.639, "LDA": 1.913, "one-shot HSE06": 1.51, "HSE06": 1.532, "spread_as_percent_of_the_main_value": 21}, "the_compound's_usual_phase": "cubic (fluorite, Fm-3m)", "the_film's_energy_over_that_phase's_crystal_meV_per_cation": {"r²SCAN+rVV10": 588.0, "r²SCAN": 512.7, "PBEsol": 502.0, "LDA": 586.0, "one-shot HSE06": 462.6, "HSE06": 469.5}}, "r²SCAN+rVV10_stress": {"about": "The film's stress beyond its crystal's, as the mean of its two faces. It's positive where a face would shrink, and x is along the cell's first axis.", "surface_stress_N_per_m": {"xx": 1.44, "yy": 1.44, "xy": 4.1}}, "levels_eV": {"the_top's_vacuum_over_the_bottom's": {"r²SCAN+rVV10": 0.0, "r²SCAN": 0.0, "PBEsol": 0.0, "LDA": 0.0, "HSE06": 0.0}, "about_the_edges": "Against the vacuum beside each face. The film's own edges are its last filled and first empty levels, wherever in the film they lie. The crystal's edges are those of the bulk, placed by the mean potential at the middle layers' cations, so they leave out surface states and confinement.", "the_film's_own_edges": {"r²SCAN+rVV10": {"top": {"ionisation_energy": 7.2, "electron_affinity": 5.33}, "bottom": {"ionisation_energy": 7.2, "electron_affinity": 5.33}, "gap": 1.87}, "one-shot HSE06": {"top": {"ionisation_energy": 7.77, "electron_affinity": 3.62}, "bottom": {"ionisation_energy": 7.77, "electron_affinity": 3.61}, "gap": 4.16}, "HSE06": {"top": {"ionisation_energy": 7.88, "electron_affinity": 4.73}, "bottom": {"ionisation_energy": 7.87, "electron_affinity": 4.73}, "gap": 3.15}}, "the_crystal's_edges": {"r²SCAN+rVV10": {"top": {"ionisation_energy": 7.57, "electron_affinity": 5.38}, "bottom": {"ionisation_energy": 7.57, "electron_affinity": 5.38}, "gap": 2.19}, "one-shot HSE06": {"top": {"ionisation_energy": 8.13, "electron_affinity": 3.67}, "bottom": {"ionisation_energy": 8.13, "electron_affinity": 3.67}, "gap": 4.46}, "HSE06": {"top": {"ionisation_energy": 8.3, "electron_affinity": 4.8}, "bottom": {"ionisation_energy": 8.3, "electron_affinity": 4.8}, "gap": 3.51}}}, "r²SCAN+rVV10_structure": {"about": "Coordinations are Hoppe's effective ones, with their weighted bond lengths. An anion's charge is Bader's, with its hydrogens'. A face's anions are those down to 1.2 Å under its outer layer of cations.", "space_group_within_0.05_A": "Pmmn", "its_cut_leaves_two_like_faces": true, "the_crystal": {"coordination": 8.0, "bond_A": 2.35, "bader_charge_e": 2.38, "anions": ["8 O on 4 cations at 2.35 Å, -1.19 e"]}, "layers_of_cations_from_the_top": {"coordination": [5.3, 7.5, 7.8, 7.8, 7.5, 5.3], "bond_A": [2.245, 2.336, 2.345, 2.345, 2.336, 2.245], "bader_charge_e": [2.32, 2.38, 2.38, 2.38, 2.38, 2.32]}, "spacings_between_them_A": [2.748, 2.724, 2.719, 2.724, 2.748], "their_changes_from_the_crystal's_percent": [1.3, 0.4, 0.2, 0.4, 1.3], "each_face's_anions_and_any_foreign_ones_inside": {"top": ["2 O on 2 cations at 2.17 Å, -1.12 e", "2 O on 4 cations at 2.37 Å, -1.22 e"], "bottom": ["2 O on 2 cations at 2.17 Å, -1.12 e", "2 O on 4 cations at 2.37 Å, -1.22 e"]}, "cell_A": [[5.427, 0.0, 0.0], [0.0, 5.427, 0.0], [0.0, 0.0, 29.7]], "fractional_positions": {"O": "0.7504 0.2503 0.7642; 0.2504 0.7503 0.7642; 0.2500 0.2499 0.6916; 0.7500 0.7499 0.6916; 0.2499 0.7498 0.6767; 0.7499 0.2498 0.6767; 0.7497 0.7497 0.5955; 0.2497 0.2497 0.5955; 0.7497 0.2496 0.5879; 0.2497 0.7496 0.5879; 0.2496 0.2496 0.5029; 0.7496 0.7496 0.5029; 0.2496 0.7496 0.4971; 0.7496 0.2496 0.4971; 0.7497 0.7497 0.4121; 0.2497 0.2497 0.4121; 0.7497 0.2497 0.4045; 0.2497 0.7497 0.4045; 0.7498 0.7499 0.3233; 0.2498 0.2499 0.3233; 0.2498 0.7498 0.3084; 0.7498 0.2498 0.3084; 0.2498 0.2496 0.2358; 0.7498 0.7496 0.2358", "Ce": "0.0001 0.5001 0.7300; 0.5001 0.0001 0.7300; 0.9998 0.9997 0.6375; 0.4998 0.4997 0.6375; 0.9996 0.4996 0.5458; 0.4996 0.9996 0.5458; 0.9996 0.9996 0.4542; 0.4996 0.4996 0.4542; 0.9997 0.4997 0.3625; 0.4997 0.9997 0.3625; 0.9999 0.9999 0.2700; 0.4999 0.4999 0.2700"}}, "run_times": ["a crystal's r²SCAN+rVV10 relaxation in VASP, with steps from PET-MAD (12 atoms): 352 s on 16 vCPUs (AMD EPYC).", "a search of the faces with the learned potential PET-MAD, 2 runs (36 atoms): 276 to 826 s each on 16 vCPUs (AMD EPYC).", "a film's r²SCAN+rVV10 relaxation in VASP, with steps from PET-MAD, 4 runs (36 atoms): 1,110 to 2,152 s each on 16 vCPUs (AMD EPYC, Intel Xeon).", "relaxations with the learned potential PET-MAD (36 atoms): 37 s on 8 vCPUs (AMD EPYC).", "a film's single points in VASP, in r²SCAN+rVV10, r²SCAN, PBEsol and the LDA, with Bader's charges by critic2 (36 atoms): 908 s on 16 vCPUs (AMD EPYC).", "a film's one-shot HSE06 single point in VASP, after one in r²SCAN+rVV10 (36 atoms): 349 s on 16 vCPUs (Intel Xeon).", "a film's HSE06 single point in VASP, after one in r²SCAN+rVV10 (36 atoms): 1,993 s on 32 vCPUs (AMD EPYC).", "a crystal's single points in VASP, in r²SCAN+rVV10, r²SCAN, PBEsol and the LDA, with Bader's charges by critic2 (12 atoms): 243 s on 8 vCPUs (AMD EPYC).", "a crystal's one-shot HSE06 single point in VASP, after one in r²SCAN+rVV10, 2 runs (12 atoms): 156 to 158 s each on 8 vCPUs (AMD EPYC).", "a crystal's HSE06 single point in VASP, after one in r²SCAN+rVV10 (12 atoms): 1,001 s on 16 vCPUs (AMD EPYC).", "a crystal's single points in VASP, in r²SCAN+rVV10, r²SCAN, PBEsol and the LDA, with Bader's charges by critic2 (12 atoms): 230 s on 16 vCPUs (AMD EPYC).", "a crystal's HSE06 single point in VASP, after one in r²SCAN+rVV10 (12 atoms): 1,043 s on 32 vCPUs (AMD EPYC)."]}